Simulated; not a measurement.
{"formula": "Y2MgTe4", "space_group": "Fd-3m", "property": "spin–orbit splittings at the band edges", "method": {"name": "r²SCAN with spin–orbit coupling", "program": "dft", "known_error": "In our tests on 11 semiconductors with no atom heavier than tellurium, r²SCAN's split-off energies were typically 5% under the measured ones (in Carrier and Wei, arXiv:cond-mat/0403409), while its gaps are usually too narrow, and its spin splittings have had only one test against measurement (Sakano et al., arXiv:1205.3005)."}, "notes": ["The bands, and so the gap, were made self-consistent with spin–orbit coupling, with no atom moved.", "The crystal has an inversion, which with time reversal keeps every level twofold, so no band's spins are split.", "The remaining notes are on the crystal's structure and ground state.", "Without spin–orbit coupling, a narrow gap in r²SCAN+rVV10 of a compound of Sb, Te, Hg or Tl can be too wide as well as too narrow.", "With spin–orbit coupling a gap in r²SCAN+rVV10 is usually too narrow, so it needn't be nearer the real one than the gap without."], "caution": "Some of these results are doubtful; see the notes after them.", "structure": {"origin_choice": 2, "cell": {"a": 12.484}, "sites": [["Y", "16c", 0, 0, 0], ["Mg", "8b", 0.375, 0.375, 0.375], ["Te", "32e", 0.246, 0.246, 0.246]], "relaxed_in": "r²SCAN+rVV10", "starting_structure": "a calculated one, made by putting other elements into a structure from the Materials Project or the Crystallography Open Database and relaxing it with the learned potential PET-OMat"}, "values": {"r²SCAN_gap_without_the_coupling_eV": 1.03, "r²SCAN_gap_with_the_coupling_eV": 0.76, "valence_top_at": "Γ", "conduction_bottom_at": "Γ", "valence_spin_splitting_meV": 0, "valence_spin_splitting_coefficient_α_eV_Å": 0, "conduction_spin_splitting_meV": 0, "conduction_spin_splitting_coefficient_α_eV_Å": 0}, "ground_state": {"method": "r²SCAN+rVV10", "program": "dft", "energy_above_hull_meV_per_atom": 12, "magnetic_order": "none"}, "notes_on_the_results": {"notes": ["Without the coupling, the valence edge at Γ is a threefold level. With it, the second pair of levels there lies under 1 meV lower than the first, and the third 849 meV lower. The closest fit to one threefold level has a split-off energy of 849 meV. That doesn't count as a value, since without the coupling another level lies 864 meV lower, and the coupling here may be strong enough to mingle the two.", "Without the coupling, the conduction edge isn't a threefold level that lies clear of the other bands, so it gets no split-off energy."]}, "run_times": {"this_property": ["r²SCAN single point (14 atoms, 3×3×3 k-mesh): 10 s on 4 vCPUs (Intel Xeon Platinum 8488C).", "r²SCAN single point (14 atoms, 5×5×5 k-mesh): 3 s on one H100 GPU.", "r²SCAN single point with band energies, 2 runs (14 atoms, 3×3×3 k-mesh): 5 s (bands at 2 k-points) and 14 s (bands at 22 k-points) on 4 vCPUs (Intel Xeon).", "r²SCAN+SOC single point with band energies (14 atoms, 3×3×3 k-mesh, with a search for the band edges over many further k-points): 18 s on 16 vCPUs (AMD EPYC).", "Together these used 6.7 vCPU-minutes and 3 s of an H100."]}}